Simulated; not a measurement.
{"formula": "Ba5Au2N2", "space_group": "C2/m", "property": "orbital make-up of the electronic states", "method": {"name": "r²SCAN+rVV10, with Löwdin's projections of the states", "program": "our DFT code", "known_error": "In our tests on 61 crystals, our DFT code and VASP agreed within 0.05 eV on a centre and 1 point on a share nine times in ten, but another choice of orbitals often changes a share by 10 to 60% of itself, and typically moves a centre by 0.1 eV, or by 0.3 for an early metal's d and 0.7 for a metal's p."}, "notes": ["Our DFT code projects the states on free atoms' orbitals, made orthogonal by Löwdin's method, and our own script averages over energy, so counts and shares are approximate.", "A shell's centre is the mean energy of the middle 80% of its filled states, over all its element's atoms, and its marks are the means around their 10% and 90% points. Its count includes its share of the bonds, so a formally empty shell has one too.", "What a shell has below the lowest energy that is counted, as in the 2s bands of N, O and F, is left out, so its count can be short.", "Energies are from the Fermi level, and states are counted down to −12 eV, or −17 for Ba 5p. A shell may have gaps between its marks, so its centre is a mean and needn't be a level. Weight in a distant band can pull a mark far out, and the centre too.", "Densities of states are of both spins, and are converged to about 5%, except beside narrow peaks and in dips. Those at the Fermi level are averaged over about 0.1 eV, so beside a steep edge they take in its tail.", "The empty d shell of Ba is projected on for the shares, and not for the counts.", "The d shell of Ba is wide enough to take in part of the neighbours' states, so its weight at the Fermi level can be too high.", "These states are calculated without spin–orbit coupling, which would split Au 5d and Ba 5p."], "caution": "Some of these results are doubtful; see the notes after them.", "structure": {"cell": {"a": 17.166, "b": 4.614, "c": 7.659, "beta": 95.3}, "sites": [["Ba", "2a", 0, 0, 0], ["Ba", "4i", 0.1218, 0, 0.6035], ["Ba", "4i", 0.3193, 0, 0.9144], ["Au", "4i", 0.479, 0, 0.6729], ["N", "4i", 0.1582, 0, 0.9158]], "relaxed_in": "r²SCAN+rVV10", "starting_structure": "a calculated one from the Alexandria database"}, "values": {"filled_shells": {"Ba 5p": {"electrons_per_atom": 6.0, "centre_eV": -13.48, "lower_mark_eV": -14.4, "upper_mark_eV": -12.1}, "Au 5d": {"electrons_per_atom": 9.9, "centre_eV": -4.58, "lower_mark_eV": -5.3, "upper_mark_eV": -4.1}, "N 2p": {"electrons_per_atom": 4.7, "centre_eV": -1.36, "lower_mark_eV": -1.9, "upper_mark_eV": -0.9}}, "states_at_the_fermi_level_per_eV_per_atom": 0.28, "mean_states_per_eV_per_atom_in_ranges_from_the_fermi_level": {"−1.5 to 0 eV": 0.67, "−0.3 to 0 eV": 0.42, "0 to 0.3 eV": 0.24, "0 to 1.5 eV": 0.65}, "shares_at_the_fermi_level_percent": {"Ba 5d": 48, "N 2p": 11, "Au 5d": 1, "the rest": 40}, "states_at_the_fermi_level_per_eV_per_atom_of_its_element": {"Ba 5d": 0.24, "Au 5d": 0.016, "N 2p": 0.14}}, "ground_state": {"method": "r²SCAN+rVV10", "program": "our DFT code", "energy_above_hull_meV_per_atom": 60, "magnetic_order": "none"}, "notes_on_the_results": {"notes": ["Within 1.5 eV of the Fermi level the density of states, per eV and atom and averaged over about 0.1 eV, is highest (1.64) at −1.05 eV. It stays above half of that from −1.28 to −0.88 eV. Within 1.5 eV of the Fermi level it is lowest (0.13) at −0.60 eV.", "The rest of the states lies in shells that aren't named, such as most elements' outer s, or in no orbital, as between the atoms. At the Fermi level it is so large that the named shells are a poor description. Most metals' empty p shells aren't projected on, so their neighbours' counts and shares take in part of that weight."]}, "run_times": {"this_property": ["Our DFT code, r²SCAN+rVV10 single point with density of states, 2 runs (9 atoms, 320 k-points, 2,025-point k-mesh for the density of states): 73 to 87 s each on 16 vCPUs (AMD EPYC).", "Of these, the runs added for the analysis of the shells (methods run: r²SCAN+rVV10) used 23 vCPU-minutes.", "Of these, the runs added for the analysis of the Fermi level (methods run: r²SCAN+rVV10) used 19 vCPU-minutes.", "A calculation may also rest on runs that weren't added for it."]}}